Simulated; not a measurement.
{"material": "amorphous SiO₂/largely crystalline HfO₂ with an oxide layer of 75% Eu and 25% La", "family": "dipole layers between amorphous silica and largely crystalline hafnia", "design": {"dopant": "Eu", "codopant": "La", "share": 25}, "added_cations_1e14_per_cm2": {"Eu": 5.44, "La": 1.81}, "method": "Learned potentials made this structure. NEP89 quenched the two films, and PET-MAD relaxed them, and then, with every mass set to 25 u, melted the middle of the stack at 5000 K, held it at 3200 K for 4.5 ps, cooled it to 1400 K in 9 ps and then to 100 K, and relaxed it. r²SCAN in VASP at 420 eV (PAW, Γ point, dipole correction) then relaxed it for up to 12 steps, towards 0.12 eV/Å. Atoms tagged 0 stayed where the potentials put them, and those tagged 2 moved as one body. A threshold shift is the vacuum step of a blank, which is the same stack with a layer of HfO₂, less this stack's. The learned potential is poor for open 4f shells, so it melted Y in place of Eu, and only the DFT relaxation tells the two apart. There Eu is trivalent, with its 4f electrons held in the core, so their levels are left out of the gap. Our DFT code has no PAW file of Eu, Gd or Yb with 4f in the core, so VASP calculated these cells. The undoped ones are our DFT code's.", "check_against_measurements": "This method missed its check: for six elements, differences between mean shifts were 0.32 V off, where 0.25 was allowed and predicting no change gives 0.44. That supports a large change's direction, and not its size. The other quantities are unchecked. No measured shift was compared for Eu.", "limits": "There is no silicon channel, gate metal or fixed charge, and the layer was put at the interface by hand. The potentials have no explicit long-range electrostatics. PET-MAD's energies favour large dipoles more than r²SCAN's do, so it probably exaggerates differences between layers. The slab's free faces can set its gap. The melt's height is fixed by an assumed volume for each oxide, which the added thickness mostly repeats.", "note": "This is one small glass. Its step scatters from glass to glass by 0.6 to 1.2 V, depending on the layer, so only the mean of many is a prediction. A state's shares are of its weight inside VASP's PAW spheres, and another division would give other shares.", "zero_of_the_shifts": "The blank only adds HfO₂ to HfO₂, which should shift nothing, yet its vacuum step lies 0.26 ± 0.05 V from that of the stack with no layer, for an unknown cause. So the zero of these shifts is unsure by about that much, and those from the blank were mostly more negative than the measured ones.", "threshold_shift_of_all_cells_V": {"mean": -0.453, "standard_error": 0.068, "cells": 128, "mean_from_the_stack_with_no_layer": -0.188}, "r2SCAN": {"vacuum_step_hafnia_less_silica_eV": -1.035, "slab_gap_eV": 4.131, "highest_filled_state_shares": {"O": 0.88, "Si": 0.0, "Hf": 0.04, "Eu": 0.04, "La": 0.04}, "lowest_empty_state_shares": {"O": 0.15, "Si": 0.0, "Hf": 0.57, "Eu": 0.01, "La": 0.28}, "threshold_shift_V": 0.084, "largest_force_left_eV_per_angstrom": 0.113, "dopants": {"Eu": {"effective_coordination_number": 5.79, "oxygen_bond_angstrom": 2.318, "share_of_its_oxygens_on_Si": 0.43, "share_of_its_oxygens_on_Hf": 0.64}, "La": {"effective_coordination_number": 4.93, "oxygen_bond_angstrom": 2.447, "share_of_its_oxygens_on_Si": 0.0, "share_of_its_oxygens_on_Hf": 0.91}}, "Si_O_Si_bridges": 43, "oxygens_on_one_Si": 10, "O_O_bonds": 0}, "structure_from_the_learned_potentials": {"cell_angstrom": [10.5, 10.5, 29.0], "elements": "O O O O Si O O Si O O O Si O O Si O O Si O O O O O O O O O O Si O Si O Si O O Si O Si O O O O Si O Si O O Si O O Si Si Si O O Si O O O O O Si Si O Si Si O Si Si Si O O O O O O O O O O Hf Hf Hf Hf Hf O Hf O O Hf Hf O O O O O O O O Hf O O O Hf Hf O Hf O O Hf Hf O Hf O O Hf O O O O O O Hf O O Hf Hf Hf O O Hf Hf Hf O Hf O O O O O O O O O Eu La O O O O O Eu O Eu Eu O O Eu Eu O La O O O", "tags": "01000010101100001000110010110110011101110110101010101000111111100011011021212121222121112212122222112212122111122221211112211211211122221111122111111111111111111111", "positions_angstrom": [[1.927, 1.31, 7.561], [6.948, 9.125, 12.43], [3.949, 4.829, 5.79], [0.362, 1.265, 5.44], [1.901, 1.433, 5.928], [4.692, 8.739, 5.306], [5.721, 5.814, 12.769], [2.369, 4.428, 5.92], [1.257, 0.161, 9.727], [0.579, 6.617, 7.364], [0.01, 6.738, 12.101], [4.939, 5.18, 11.503], [9.398, 4.539, 7.141], [5.057, 4.369, 7.991], [8.849, 8.543, 5.986], [2.846, 0.21, 5.414], [8.203, 5.934, 12.802], [0.757, 1.27, 8.678], [10.086, 7.746, 5.265], [2.122, 8.178, 5.785], [9.156, 10.419, 11.684], [6.901, 3.537, 13.737], [7.41, 8.107, 5.353], [7.438, 3.297, 8.366], [5.249, 2.494, 9.797], [5.612, 6.641, 6.6], [4.855, 8.066, 9.643], [2.316, 8.215, 10.166], [5.364, 5.053, 6.56], [0.158, 1.064, 13.543], [2.466, 4.006, 12.761], [6.166, 9.104, 7.424], [8.04, 3.655, 6.889], [1.607, 3.985, 11.423], [0.363, 5.152, 9.451], [8.881, 8.064, 9.219], [9.86, 1.13, 7.873], [1.082, 9.21, 10.379], [4.672, 0.987, 11.987], [0.425, 2.56, 9.615], [2.357, 2.89, 5.367], [7.783, 9.076, 9.849], [6.969, 5.112, 13.577], [6.804, 4.389, 6.079], [10.227, 10.192, 12.854], [1.598, 4.3, 7.376], [3.728, 8.312, 12.336], [5.981, 8.136, 6.116], [6.986, 0.842, 10.853], [1.528, 5.65, 5.165], [5.411, 1.086, 10.565], [9.491, 1.085, 6.286], [6.021, 3.716, 9.124], [8.904, 10.156, 5.834], [3.611, 9.394, 7.612], [0.962, 7.053, 5.847], [4.069, 3.992, 12.24], [8.663, 6.657, 10.094], [9.484, 4.321, 11.291], [10.338, 8.558, 9.649], [6.06, 4.762, 10.398], [7.68, 9.944, 11.231], [3.735, 7.768, 10.801], [8.875, 8.168, 7.56], [4.966, 9.235, 8.503], [0.256, 5.11, 7.879], [3.798, 6.142, 10.917], [0.335, 3.902, 10.479], [3.306, 9.262, 6.012], [9.262, 5.952, 11.486], [4.983, 0.052, 9.409], [8.444, 2.309, 6.066], [2.636, 6.545, 23.773], [2.463, 10.111, 20.141], [2.631, 1.296, 23.775], [7.926, 5.483, 17.982], [6.133, 8.985, 23.831], [4.567, 3.74, 15.862], [4.38, 1.335, 21.821], [2.214, 7.288, 19.315], [9.634, 5.174, 22.301], [4.384, 2.589, 23.405], [0.885, 7.837, 23.403], [0.597, 0.928, 18.216], [7.882, 7.838, 23.403], [7.082, 3.245, 17.152], [8.928, 3.666, 18.184], [10.418, 0.656, 16.347], [7.883, 1.338, 21.82], [0.884, 2.587, 23.404], [0.898, 8.699, 19.795], [2.634, 8.986, 23.835], [2.066, 5.252, 13.728], [0.885, 4.059, 22.015], [0.88, 1.337, 21.819], [2.634, 3.737, 23.833], [9.632, 6.542, 23.773], [7.881, 6.588, 21.818], [1.804, 4.894, 17.667], [6.102, 4.955, 16.776], [6.132, 6.544, 23.773], [9.634, 3.733, 23.826], [10.054, 7.26, 19.477], [2.636, 10.424, 22.306], [6.499, 8.645, 17.09], [6.133, 1.296, 23.775], [6.133, 5.174, 22.302], [0.19, 2.772, 18.644], [5.982, 8.615, 15.157], [8.081, 6.578, 19.625], [3.311, 3.212, 17.367], [7.883, 9.311, 22.015], [6.134, 10.424, 22.305], [9.634, 8.982, 23.826], [6.134, 3.736, 23.83], [7.826, 0.044, 19.341], [4.381, 6.586, 21.816], [9.856, 10.326, 19.91], [6.294, 5.452, 20.215], [5.973, 0.257, 20.13], [3.663, 0.671, 14.708], [4.383, 4.059, 22.016], [4.383, 7.836, 23.403], [7.376, 0.044, 17.445], [4.661, 4.535, 18.307], [7.884, 2.589, 23.404], [4.073, 0.181, 19.044], [10.485, 8.867, 16.023], [4.384, 9.309, 22.016], [2.706, 4.964, 20.247], [1.746, 1.111, 14.852], [1.059, 5.569, 19.409], [9.635, 10.424, 22.303], [0.887, 9.31, 22.017], [2.634, 5.174, 22.303], [7.883, 4.06, 22.014], [8.068, 2.078, 19.177], [9.564, 4.913, 19.986], [2.512, 1.152, 17.898], [9.628, 9.134, 13.949], [4.664, 1.995, 18.419], [9.634, 1.292, 23.776], [0.882, 6.585, 21.818], [9.544, 3.736, 16.276], [4.829, 2.425, 13.891], [8.044, 1.744, 15.49], [0.53, 7.009, 15.408], [0.955, 9.413, 12.025], [0.744, 9.264, 17.9], [8.487, 8.343, 16.235], [1.542, 9.469, 14.847], [4.345, 6.421, 19.392], [7.454, 8.415, 19.103], [1.512, 7.534, 13.426], [4.985, 9.798, 13.578], [6.369, 0.945, 14.414], [1.865, 2.815, 15.997], [7.784, 7.898, 14.175], [0.826, 4.784, 15.688], [2.457, 2.603, 13.519], [6.004, 2.982, 19.838], [4.727, 9.261, 17.973], [5.68, 6.804, 17.548], [6.966, 5.819, 15.049]]}, "structure_after_r2SCAN": {"cell_angstrom": [10.5, 10.5, 29.0], "elements": "O O O O Si O O Si O O O Si O O Si O O Si O O O O O O O O O O Si O Si O Si O O Si O Si O O O O Si O Si O O Si O O Si Si Si O O Si O O O O O Si Si O Si Si O Si Si Si O O O O O O O O O O Hf Hf Hf Hf Hf O Hf O O Hf Hf O O O O O O O O Hf O O O Hf Hf O Hf O O Hf Hf O Hf O O Hf O O O O O O Hf O O Hf Hf Hf O O Hf Hf Hf O Hf O O O O O O O O O Eu La O O O O O Eu O Eu Eu O O Eu Eu O La O O O", "tags": "01000010101100001000110010110110011101110110101010101000111111100011011021212121222121112212122222112212122111122221211112211211211122221111122111111111111111111111", "positions_angstrom": [[1.927, 1.31, 7.561], [7.219, 9.145, 12.381], [3.949, 4.829, 5.79], [0.362, 1.265, 5.44], [1.901, 1.433, 5.928], [4.692, 8.739, 5.306], [5.761, 5.709, 12.81], [2.369, 4.428, 5.92], [1.317, 0.155, 9.686], [0.579, 6.617, 7.364], [-0.004, 6.848, 12.095], [5.062, 5.15, 11.463], [9.398, 4.539, 7.141], [5.057, 4.369, 7.991], [8.849, 8.543, 5.986], [2.846, 0.21, 5.414], [8.195, 5.95, 12.548], [0.757, 1.27, 8.678], [10.086, 7.746, 5.265], [2.122, 8.178, 5.785], [9.337, 10.558, 11.665], [7.197, 3.48, 13.488], [7.41, 8.107, 5.353], [7.438, 3.297, 8.366], [5.293, 2.474, 9.786], [5.612, 6.641, 6.6], [4.944, 8.009, 9.57], [2.426, 8.188, 10.198], [5.364, 5.053, 6.56], [0.42, 1.172, 13.508], [2.689, 3.889, 12.586], [6.166, 9.104, 7.424], [8.04, 3.655, 6.889], [1.763, 3.866, 11.296], [0.428, 5.146, 9.449], [8.992, 8.064, 9.186], [9.86, 1.13, 7.873], [1.188, 9.201, 10.329], [4.877, 0.901, 11.996], [0.392, 2.541, 9.6], [2.357, 2.89, 5.367], [7.972, 9.121, 9.84], [7.138, 5.055, 13.44], [6.804, 4.389, 6.079], [10.444, 10.321, 12.809], [1.598, 4.3, 7.376], [3.965, 8.286, 12.275], [5.981, 8.136, 6.116], [7.121, 0.866, 10.737], [1.528, 5.65, 5.165], [5.523, 1.064, 10.542], [9.491, 1.085, 6.286], [6.037, 3.71, 9.11], [8.904, 10.156, 5.834], [3.611, 9.394, 7.612], [0.962, 7.053, 5.847], [4.252, 3.858, 12.036], [8.766, 6.627, 9.976], [9.636, 4.335, 11.326], [10.48, 8.502, 9.583], [6.179, 4.78, 10.348], [7.88, 10.021, 11.192], [3.877, 7.731, 10.758], [8.875, 8.168, 7.56], [4.966, 9.235, 8.503], [0.256, 5.11, 7.879], [3.899, 6.109, 10.9], [0.423, 3.878, 10.457], [3.306, 9.262, 6.012], [9.358, 5.967, 11.381], [5.002, 0.022, 9.434], [8.444, 2.309, 6.066], [3.335, 6.384, 23.519], [3.152, 9.941, 19.943], [3.331, 1.135, 23.522], [8.66, 5.379, 17.73], [6.833, 8.824, 23.578], [5.12, 3.694, 15.773], [5.08, 1.174, 21.568], [2.836, 7.176, 19.091], [10.334, 5.013, 22.048], [5.083, 2.428, 23.152], [1.584, 7.676, 23.15], [1.191, 0.898, 18.18], [8.582, 7.677, 23.149], [7.645, 3.141, 17.145], [9.586, 3.552, 18.006], [10.996, 0.634, 16.303], [8.582, 1.177, 21.567], [1.583, 2.426, 23.15], [1.557, 8.579, 19.565], [3.334, 8.825, 23.581], [2.351, 5.188, 13.5], [1.585, 3.898, 21.762], [1.579, 1.176, 21.566], [3.334, 3.576, 23.579], [10.332, 6.381, 23.52], [8.58, 6.426, 21.565], [2.42, 4.881, 17.48], [6.692, 4.841, 16.689], [6.831, 6.383, 23.52], [10.333, 3.572, 23.573], [10.698, 7.157, 19.296], [3.336, 10.263, 22.053], [7.115, 8.534, 16.98], [6.833, 1.134, 23.522], [6.833, 5.013, 22.049], [0.91, 2.793, 18.474], [6.477, 8.5, 15.102], [8.746, 6.444, 19.39], [3.884, 3.135, 17.272], [8.583, 9.15, 21.762], [6.833, 10.263, 22.052], [10.334, 8.821, 23.573], [6.834, 3.575, 23.576], [8.506, -0.106, 19.163], [5.081, 6.424, 21.563], [10.53, 10.212, 19.757], [7.024, 5.266, 19.972], [6.66, 0.136, 19.901], [4.008, 0.664, 14.755], [5.083, 3.898, 21.762], [5.083, 7.675, 23.15], [7.996, -0.073, 17.281], [5.258, 4.446, 18.162], [8.584, 2.428, 23.15], [4.722, 0.093, 18.88], [10.95, 8.857, 15.913], [5.083, 9.148, 21.763], [3.362, 4.845, 20.017], [2.089, 1.098, 14.786], [1.699, 5.463, 19.24], [10.335, 10.263, 22.05], [1.587, 9.149, 21.763], [3.334, 5.012, 22.049], [8.583, 3.899, 21.761], [8.87, 1.888, 18.945], [10.204, 4.809, 19.792], [3.097, 1.099, 17.884], [9.87, 9.365, 14.002], [5.304, 1.881, 18.189], [10.334, 1.131, 23.522], [1.582, 6.424, 21.565], [10.077, 3.526, 16.081], [5.17, 2.394, 13.821], [8.518, 1.586, 15.354], [0.972, 7.019, 15.261], [1.085, 9.452, 11.96], [1.345, 9.208, 17.712], [9.014, 8.184, 16.144], [1.897, 9.462, 14.62], [4.986, 6.411, 19.208], [8.122, 8.308, 18.95], [1.828, 7.519, 13.23], [5.275, 9.698, 13.638], [6.741, 0.884, 14.366], [2.438, 2.75, 15.937], [8.251, 7.819, 14.008], [1.329, 4.72, 15.54], [2.684, 2.535, 13.418], [6.703, 2.83, 19.575], [5.335, 9.101, 17.893], [6.403, 6.686, 17.44], [7.342, 5.696, 14.918]]}, "run_times": ["melt and quench of 2 cells with the learned potential PET-MAD, 64 runs (164 atoms): 1,841 to 7,386 s each on 4 vCPUs (AMD EPYC, Intel Xeon).", "r²SCAN relaxation in VASP, 128 runs (164 atoms): 1,684 to 7,032 s each on 16 vCPUs (AMD EPYC, Intel Xeon).", "HSE06 single point in VASP, 4 runs (164 atoms): 1,469 to 5,395 s each on 16 vCPUs (AMD EPYC, Intel Xeon)."]}